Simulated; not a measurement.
{"formula": "MgZr3", "space_group": "Pmmn", "property": "orbital make-up of the electronic states", "method": {"name": "r²SCAN, with Löwdin's projections of the states", "program": "our DFT code", "known_error": "In our tests on 61 crystals, our DFT code and VASP agreed within 0.05 eV on a centre and 1 point on a share nine times in ten, but another choice of orbitals often changes a share by 10 to 60% of itself, and typically moves a centre by 0.1 eV, or by 0.3 for an early metal's d and 0.7 for a metal's p."}, "notes": ["Our DFT code projects the states on free atoms' orbitals, made orthogonal by Löwdin's method, and our own script averages over energy, so counts and shares are approximate.", "A shell's centre is the mean energy of the middle 80% of its filled states, over all its element's atoms, and its marks are the means around their 10% and 90% points. Its count includes its share of the bonds, so a formally empty shell has one too.", "Energies are from the Fermi level, and states are counted down to −17 eV. A shell may have gaps between its marks, so its centre is a mean and needn't be a level. Weight in a distant band can pull a mark far out, and the centre too.", "Densities of states are of both spins, and are converged to about 5%, except beside narrow peaks and in dips. Those at the Fermi level are averaged over about 0.1 eV, so beside a steep edge they take in its tail.", "The rest of the states lies in shells that aren't named, such as most elements' outer s, or in no orbital, as between the atoms. Most metals' empty p shells aren't projected on, so their neighbours' counts and shares take in part of that weight."], "caution": "The crystal's structure or ground state is in some doubt; see the notes after the results.", "structure": {"origin_choice": 2, "cell": {"a": 5.186, "b": 6.271, "c": 5.59}, "sites": [["Mg", "2a", 0.25, 0.25, 0.163], ["Zr", "2b", 0.25, 0.75, 0.1548], ["Zr", "4e", 0.25, 0.5021, 0.6598]], "relaxed_in": "r²SCAN", "starting_structure": "a calculated one from the Open Quantum Materials Database"}, "values": {"filled_shells": {"Zr 4d": {"electrons_per_atom": 3.3, "centre_eV": -1.15, "lower_mark_eV": -2.6, "upper_mark_eV": -0.2}}, "states_at_the_fermi_level_per_eV_per_atom": 0.83, "mean_states_per_eV_per_atom_in_ranges_from_the_fermi_level": {"−1.5 to 0 eV": 1.24, "−0.3 to 0 eV": 1.25, "0 to 0.3 eV": 0.72, "0 to 1.5 eV": 1.0}, "shares_at_the_fermi_level_percent": {"Zr 4d": 82, "the rest": 18}, "states_at_the_fermi_level_per_eV_per_atom_of_its_element": {"Zr 4d": 0.91}}, "ground_state": {"method": "r²SCAN", "program": "our DFT code", "energy_above_hull_meV_per_atom": 63, "magnetic_order": "none"}, "notes_on_the_results": {"notes": ["Within 1.5 eV of the Fermi level the density of states, per eV and atom and averaged over about 0.1 eV, is highest (1.88) at −0.65 eV. It stays above half of that from −0.97 to −0.03 eV. Within 1.5 eV of the Fermi level it is lowest (0.69) at +0.10 eV.", "The remaining notes are on the crystal's structure and ground state.", "Another structure of this formula, one from Alexandria in space group P4/mmm, lies 29 meV per atom below the crystal."]}, "run_times": {"this_property": ["Our DFT code, r²SCAN single point with density of states (8 atoms, 294 k-points, 1,716-point k-mesh for the density of states): 29 s on 16 vCPUs (Intel Xeon)."]}}